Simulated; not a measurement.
{"formula": "FrK(ClO4)2", "space_group": "R-3m", "property": "refractive index and optical absorption", "method": {"name": "r²SCAN by independent particles, moved to HSE06's gap, without excitons, local fields, phonons or spin–orbit coupling", "program": "dft", "known_error": "In our tests on 54 crystals with direct gaps over 1.2 eV, it missed the refractive index measured below the gap by 3% on average, while Abbe numbers were about a quarter too high, and absorption near the edge was often only half the measured."}, "notes": ["The onsets share the error of HSE06's gap. In our tests on 19 crystals other than halides to which it gave over 6 eV, HSE06 missed the measured gap, mostly an edge of absorption, by 0.65 eV on average, and was usually too narrow.", "The remaining notes are on the crystal's structure and ground state.", "Nearly all the compounds of Fr from which the hull is built are copies of like elements' compounds, so a missing competing phase is likelier than usual.", "The gap in r²SCAN is typically 20 to 30% too narrow, by our tests."], "structure": {"cell": {"a": 5.797, "c": 21.931}, "sites": [["Fr", "3a", 0, 0, 0], ["K", "3b", 0, 0, 0.5], ["Cl", "6c", 0, 0, 0.2322], ["O", "6c", 0, 0, 0.1662], ["O", "18h", 0.136, 0.864, 0.2547]], "relaxed_in": "r²SCAN", "starting_structure": "a guess, made by putting other elements into another crystal's structure, with its cell estimated from like compounds, by learned potentials and a fit to DFT's volumes"}, "values": {"refractive_index_at_long_wavelengths": 1.56, "electronic_permittivity": 2.42, "refractive_index_at_589_nm": 1.57, "refractive_index_at_589_nm_by_polarisation": {"across c": 1.56, "along c": 1.57}, "birefringence_at_long_wavelengths": 0.004, "birefringence_at_589_nm": 0.004, "abbe_number": 78, "onset_of_direct_absorption_at_1_per_μm_eV": 8.86, "onset_above_band_gap_eV": 1.19, "onset_of_direct_absorption_at_10_per_μm_eV": 9.08, "direct_absorption_at_589_nm_per_μm": 0, "efficiency_of_an_ideal_solar_cell_0.5_μm_thick_by_direct_absorption_percent": 0.0}, "ground_state": {"method": "r²SCAN", "program": "dft", "energy_above_hull_meV_per_atom": 22, "magnetic_order": "none"}, "notes_on_the_results": {"notes": ["Every transition is moved up by 1.17 eV, which makes the least direct gap 7.68 eV, as in HSE06. That is also its band gap, to within 0.02 eV.", "The transition across r²SCAN's least direct gap, at Γ, is forbidden or nearly so: its Kane energy 2|p|²/m is under 0.01 eV. The first transition at that point whose mean Kane energy is 1 eV or more lies 1.70 eV higher.", "Direct absorption that is under 1 per μm, but can still matter in a thick piece, begins at the least direct gap of 7.68 eV.", "The polarisations' onsets lie close together: their spread, from where one reaches 1 per μm to where all do, is 0.03 eV.", "Up to 15 eV, the mean ε₂, smoothed by 0.1 eV, has peaks of 4.0 at 10.1 eV, 2.6 at 11.7 eV, 3.5 at 12.3 eV and 3.8 at 12.9 eV."]}, "run_times": {"this_property": ["HSE06 single point with band energies (12 atoms, 25 k-points, bands at 4 k-points): 22 s on 16 vCPUs (Intel Xeon).", "r²SCAN single point with independent-particle optics, 2 runs (12 atoms, 108 k-points): 20 s (1 k-point for the optics, 32 empty bands) and 12 min (50 empty bands, k·p interpolation between the k-points) on 4 vCPUs (Intel Xeon).", "Together these used 53 vCPU-minutes."]}}